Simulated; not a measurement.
{"material": "Pnma PtSi(011) on Fd-3m LaRu₂(100)", "family": "joints between two conductors", "design": {"substrate": "LaRu2", "film": "PtSi", "fit": 1}, "method": "One abrupt interface between two stoichiometric slabs in vacuum, at 0 K, with the film strained to the substrate. Indices are on the axes of each space group's standard setting. Each crystal was relaxed beforehand in r²SCAN+rVV10 in VASP. The learned potential PET-MAD ranked its faces and endings, and with D3 chose the arrangement, and but for magnetic metals and some other magnets set the film's thinning and inner displacements and each slab's far face, which DFT holds as they are. r²SCAN+rVV10 in our DFT code (PAW, 480 eV, dipole correction) relaxed up to 6 Å on each side of the interface, and the same atoms of each slab alone, for up to three pairs of endings. The values are those of the pair with the highest work of separation less the cost of its two cuts, which is the potential's less what the bare slabs gain in DFT.", "check_against_measurements": {"summary": "The works were compared with published values for 30 pairs. The 6 pairs of solid elements, whose values rest on estimated surface energies, were 0.27 J/m² off (root mean square), but the 24 of a metal on a carbide, nitride or boride, mostly measured as liquid drops and then raised by 28% (the median by which the solid metals' calculated surface energies exceed their liquids' measured surface tensions), were 1.3 J/m² too high on average, and their differences hardly beat predicting none (1.15 against 1.26 J/m²). The work functions of 41 faces, nearly all of elements, were 0.31 eV off, and 0.11 eV too low on average. Works between other compounds, and the distance, are unchecked. About a fifth of the library was added after this comparison: most of its magnets, ordered alloys and semimetals, every crystal of over 24 atoms, and those with Pr, Nd or a noble gas.", "properties": {"work of separation": {"bar": "missed, with an error in a change of 1.18 J/m², against a bar of 0.45 and 1.44 for predicting no change", "least_change_taken_as_resolved": "1.45 J/m²"}, "contact potential": {"bar": "missed, with an error in a change of 0.41 eV, against a bar of 0.30 and 0.82 for predicting no change", "least_change_taken_as_resolved": "0.45 eV"}}}, "warnings": ["Nothing tests how far the two crystals would react in time, or whether this interface could be grown. Other faces, endings or oxygen contents can give very different values."], "substrate": {"formula": "LaRu2", "space_group": "Fd-3m", "lattice_lengths_A": [7.657, 7.657, 7.657], "face": "(100)", "cells_in_the_ending": 1, "outer_planes_before_relaxing": "La, Ru₂ at 1.0 Å, La at 1.9 Å, Ru₂ at 2.9 Å", "on_the_relaxed_bare_face": "each element's outermost atom lies at a depth of 0.0 Å for La and 1.2 Å for Ru", "bare_work_function_eV": 2.63}, "film": {"formula": "PtSi", "space_group": "Pnma", "lattice_lengths_A": [5.611, 3.606, 5.932], "face": "(011)", "cells_in_the_ending": 1, "outer_planes_before_relaxing": "Si₂, Pt₂ at 0.9 Å, Pt₂ at 1.2 Å, Si₂ at 2.1 Å", "on_the_relaxed_bare_face": "each element's outermost atom lies at a depth of 0.0 Å for Si and 1.0 Å for Pt", "note": "The lattice lengths are the unstrained crystal's, and the bare levels the strained film's.", "bare_work_function_eV": 5.05}, "fit": "3 cells of PtSi(011) on 4 of LaRu₂(100), with [100] along [011], in 117.3 Å² and 180 atoms; the film is strained by +4.0% and −3.5% in the plane and +0.1% along its normal", "values": {"work_of_separation_J_per_m2": 3.3, "shortest_distance_across_A": 2.31, "contact_potential_eV": 2.42}, "standard_errors": {"work_of_separation_J_per_m2": 0.04, "contact_potential_eV": 0.55, "shortest_distance_across_A": 0.01}, "definitions": {"work_of_separation_J_per_m2": "The energy to part the interface into two relaxed slabs, with the film still strained.", "shortest_distance_across_A": "The shortest distance between an atom of the substrate and one of the film.", "contact_potential_eV": "The film's work function less the substrate's, on the bare faces that join.", "standard_errors": "Rough allowances for tied endings, a field in a slab, charge in r²SCAN's bands or a semimetal's gap on the k-mesh. They aren't statistical, and leave out the method's own error."}, "search": ["the learned potential PET-MAD, with D3's dispersion, relaxed 30 placings of 3 pairs of endings, and has a work of separation of 3.40 J/m² for this one", "LaRu₂ ends, before relaxing and in one cell of its face, in La, Ru₂ at 1.0 Å, La at 1.9 Å, Ru₂ at 2.9 Å", "PtSi ends, before relaxing and in one cell of its face, in Si₂, Pt₂ at 0.9 Å, Pt₂ at 1.2 Å, Si₂ at 2.1 Å"], "other_endings": ["in the same DFT with LaRu₂ ending in Ru, La at 1.0 Å, Ru₂ at 1.9 Å, La at 2.9 Å (the cut goes through a plane of Ru₂, and leaves it partly filled, with Ru), which ranks 0.13 J/m² behind: contact potential +1.97 eV and work of separation 3.36 J/m², with a bare work function of 3.07 eV for LaRu₂ and Si–Ru nearest across (its joined cell's furthest atom, of Ru, moved 1.81 Å; less sure, for a rearranged joined cell and a rearranged bare slab)", "in the same DFT with LaRu₂ ending in Ru₂, La at 1.0 Å, Ru₂ at 1.9 Å, La at 2.9 Å, which ranks 0.15 J/m² behind: contact potential +1.33 eV and work of separation 3.23 J/m², with a bare work function of 3.72 eV for LaRu₂ and Si–Ru nearest across (its joined cell's furthest atom, of La, moved 0.83 Å)", "another pair of endings ties with the first, in this ranking or in the potential's alone, so its values could have come first"], "bonding": "shortest distance across 2.31 Å (Si–Ru, the film's atom first); contacts within 1.17 times their covalent radii and 0.7 Å of both atoms' shortest: Si–Ru 10.2 per nm² at 2.31–2.57 Å, Pt–Ru 3.4 per nm² at 2.95–3.00 Å, Si–La 6.8 per nm² at 2.99–3.40 Å, Pt–La 11.9 per nm² at 3.05–3.54 Å", "structure": {"cell_A": [[5.415, 0.0, 0.0], [0.0, 21.659, 0.0], [0.0, 0.0, 38.4]], "symbols": "Ru Ru La Ru Ru La Ru Ru La Ru Ru La Ru Ru La Ru Ru La Ru Ru La Ru Ru La Ru Ru La Ru Ru La Ru Ru La Ru Ru La Ru Ru La Ru Ru La Ru Ru La Ru Ru La Ru Ru La Ru Ru La Ru Ru La Ru Ru La Ru Ru La Ru Ru La Ru Ru La Ru Ru La Ru Ru La Ru Ru La Ru Ru La Ru Ru La Si Si Pt Pt Pt Pt Si Si Si Si Pt Pt Pt Pt Si Si Si Si Pt Pt Pt Pt Si Si Si Si Pt Pt Pt Pt Si Si Si Si Pt Pt Pt Pt Si Si Si Si Pt Pt Pt Pt Si Si Si Si Pt Pt Pt Pt Si Si Si Si Pt Pt Pt Pt Si Si Si Si Pt Pt Pt Pt Si Si Si Si Pt Pt Pt Pt Si Si Si Si Pt Pt Pt Pt Si Si Si Si Pt Pt Pt Pt Si Si", "substrate_atoms": 84, "positions_from_the_learned_potential_A": [[0.0, 3.96, 7.1], [0.0, 1.4, 7.1], [2.71, 2.71, 7.07], [3.9, 21.65, 8.5], [1.52, 21.65, 8.51], [0.0, 2.7, 9.6], [2.71, 1.44, 10.45], [2.71, 3.96, 10.46], [5.41, 0.0, 11.42], [1.35, 2.71, 12.44], [4.06, 2.71, 12.44], [2.71, -0.0, 13.39], [0.05, 4.01, 14.48], [0.05, 1.43, 14.47], [2.82, 2.73, 15.62], [3.99, 5.34, 16.28], [1.36, 0.17, 16.24], [0.2, 2.79, 18.08], [2.7, 1.01, 18.54], [2.73, 4.39, 18.55], [5.22, 21.11, 18.87], [0.0, 9.37, 7.1], [0.0, 6.81, 7.1], [2.71, 8.12, 7.07], [3.9, 5.41, 8.5], [1.52, 5.41, 8.51], [0.0, 8.12, 9.6], [2.71, 6.85, 10.45], [2.71, 9.37, 10.46], [5.41, 5.41, 11.42], [1.35, 8.12, 12.44], [4.06, 8.12, 12.44], [2.71, 5.41, 13.39], [5.41, 9.59, 14.19], [5.39, 6.67, 14.21], [2.69, 8.12, 14.97], [4.05, 11.01, 16.24], [1.34, 5.29, 16.25], [5.4, 8.17, 16.52], [2.57, 6.95, 17.88], [2.85, 9.29, 17.86], [5.26, 6.17, 18.91], [0.0, 14.79, 7.1], [0.0, 12.23, 7.1], [2.71, 13.54, 7.07], [3.9, 10.82, 8.5], [1.52, 10.82, 8.51], [0.0, 13.53, 9.6], [2.71, 12.27, 10.45], [2.71, 14.79, 10.46], [5.41, 10.83, 11.42], [1.35, 13.54, 12.44], [4.06, 13.54, 12.44], [2.71, 10.83, 13.39], [5.36, 14.84, 14.47], [5.36, 12.26, 14.47], [2.58, 13.56, 15.62], [4.07, 16.12, 16.25], [1.43, 10.91, 16.23], [5.2, 13.62, 18.07], [2.71, 11.84, 18.54], [2.68, 15.22, 18.55], [0.19, 10.28, 18.87], [0.0, 20.2, 7.1], [0.0, 17.64, 7.1], [2.71, 18.95, 7.07], [3.9, 16.24, 8.5], [1.52, 16.24, 8.51], [0.0, 18.95, 9.6], [2.71, 17.68, 10.45], [2.71, 20.2, 10.46], [5.41, 16.24, 11.42], [1.35, 18.95, 12.44], [4.06, 18.95, 12.44], [2.71, 16.24, 13.39], [5.41, 20.42, 14.19], [0.02, 17.5, 14.21], [2.72, 18.94, 14.97], [3.99, 0.09, 16.22], [1.42, 16.18, 16.28], [0.01, 19.0, 16.52], [2.85, 17.78, 17.88], [2.57, 20.12, 17.85], [0.15, 17.0, 18.91], [0.4, 4.6, 31.33], [5.01, 0.99, 31.33], [4.06, 6.1, 30.5], [1.35, 2.49, 30.5], [4.09, 3.06, 30.32], [1.32, 6.67, 30.31], [2.36, 4.57, 29.56], [3.05, 0.96, 29.56], [0.33, 2.77, 28.37], [5.08, 6.39, 28.37], [4.05, 4.29, 27.49], [1.36, 0.67, 27.47], [4.05, 1.25, 27.29], [1.36, 4.85, 27.28], [2.33, 2.73, 26.4], [3.08, 6.35, 26.41], [0.34, 0.91, 25.28], [5.04, 4.52, 25.28], [4.04, 2.4, 24.45], [1.36, 5.99, 24.4], [4.07, 6.6, 24.23], [1.33, 2.97, 24.19], [2.32, 0.87, 23.31], [3.03, 4.48, 23.35], [0.34, 6.26, 22.19], [5.08, 2.67, 22.18], [4.05, 7.86, 21.45], [1.31, 4.23, 21.19], [4.02, 4.62, 21.21], [1.28, 1.16, 21.13], [2.51, 6.28, 20.18], [2.95, 2.66, 20.13], [0.4, 19.04, 31.33], [5.01, 15.43, 31.33], [4.06, 20.54, 30.5], [1.35, 16.93, 30.5], [4.09, 17.49, 30.32], [1.32, 21.1, 30.31], [2.36, 19.01, 29.56], [3.05, 15.4, 29.56], [0.33, 17.21, 28.37], [5.08, 20.82, 28.37], [4.05, 18.73, 27.49], [1.36, 15.11, 27.47], [4.05, 15.69, 27.29], [1.36, 19.29, 27.28], [2.33, 17.17, 26.4], [3.08, 20.79, 26.41], [0.37, 15.35, 25.27], [5.04, 18.96, 25.28], [4.05, 16.83, 24.41], [1.33, 20.47, 24.42], [4.04, 21.03, 24.2], [1.34, 17.43, 24.23], [2.39, 15.31, 23.35], [3.03, 18.91, 23.33], [0.32, 20.78, 22.18], [5.08, 17.09, 22.19], [3.97, 0.62, 21.42], [1.36, 18.7, 21.44], [4.07, 19.13, 21.17], [1.39, 15.45, 21.21], [2.45, 20.69, 20.17], [2.9, 17.11, 20.19], [0.4, 11.82, 31.33], [5.01, 8.21, 31.33], [4.06, 13.32, 30.5], [1.35, 9.71, 30.5], [4.09, 10.28, 30.32], [1.32, 13.88, 30.31], [2.36, 11.79, 29.56], [3.05, 8.18, 29.56], [0.33, 9.99, 28.37], [5.08, 13.61, 28.37], [4.05, 11.51, 27.49], [1.36, 7.89, 27.47], [4.05, 8.47, 27.29], [1.36, 12.07, 27.28], [2.33, 9.95, 26.4], [3.08, 13.57, 26.41], [0.37, 8.13, 25.27], [5.07, 11.74, 25.29], [4.07, 9.64, 24.42], [1.37, 13.23, 24.44], [4.08, 13.81, 24.2], [1.37, 10.19, 24.19], [2.37, 8.08, 23.33], [3.09, 11.7, 23.31], [0.32, 13.51, 22.18], [5.09, 9.95, 22.18], [4.1, 15.06, 21.19], [1.44, 11.46, 21.42], [4.13, 11.99, 21.13], [1.35, 8.3, 21.16], [2.45, 13.5, 20.13], [2.96, 9.86, 20.17]], "relaxed_positions_A": [[0.0, 3.96, 7.1], [0.0, 1.4, 7.1], [2.71, 2.71, 7.07], [3.9, 21.65, 8.5], [1.52, 21.65, 8.51], [0.0, 2.7, 9.6], [2.71, 1.44, 10.45], [2.71, 3.96, 10.46], [5.41, 0.0, 11.42], [1.35, 2.71, 12.44], [4.06, 2.71, 12.44], [2.71, 0.0, 13.39], [0.03, 3.99, 14.52], [0.01, 1.44, 14.52], [2.78, 2.74, 15.54], [3.96, 5.32, 16.31], [1.4, 0.2, 16.25], [0.17, 2.77, 17.92], [2.7, 1.03, 18.54], [2.77, 4.39, 18.57], [5.21, 21.18, 18.84], [0.0, 9.37, 7.1], [0.0, 6.81, 7.1], [2.71, 8.12, 7.07], [3.9, 5.41, 8.5], [1.52, 5.41, 8.51], [0.0, 8.12, 9.6], [2.71, 6.85, 10.45], [2.71, 9.37, 10.46], [5.41, 5.41, 11.42], [1.35, 8.12, 12.44], [4.06, 8.12, 12.44], [2.71, 5.41, 13.39], [5.39, 9.62, 14.2], [5.39, 6.63, 14.21], [2.67, 8.11, 14.98], [4.01, 11.03, 16.25], [1.37, 5.29, 16.27], [5.37, 8.16, 16.6], [2.55, 6.95, 17.98], [2.85, 9.3, 17.91], [5.27, 6.05, 18.89], [0.0, 14.79, 7.1], [0.0, 12.23, 7.1], [2.71, 13.54, 7.07], [3.9, 10.82, 8.5], [1.52, 10.82, 8.51], [0.0, 13.53, 9.6], [2.71, 12.27, 10.45], [2.71, 14.79, 10.46], [5.41, 10.83, 11.42], [1.35, 13.54, 12.44], [4.06, 13.54, 12.44], [2.71, 10.83, 13.39], [5.38, 14.82, 14.52], [5.4, 12.27, 14.52], [2.63, 13.57, 15.54], [4.04, 16.12, 16.27], [1.44, 10.96, 16.25], [5.24, 13.6, 17.92], [2.71, 11.86, 18.54], [2.64, 15.22, 18.57], [0.2, 10.35, 18.84], [0.0, 20.2, 7.1], [0.0, 17.64, 7.1], [2.71, 18.95, 7.07], [3.9, 16.24, 8.5], [1.52, 16.24, 8.51], [0.0, 18.95, 9.6], [2.71, 17.68, 10.45], [2.71, 20.2, 10.46], [5.41, 16.24, 11.42], [1.35, 18.95, 12.44], [4.06, 18.95, 12.44], [2.71, 16.24, 13.39], [5.44, 20.45, 14.2], [0.02, 17.46, 14.21], [2.74, 18.94, 14.98], [3.97, 0.13, 16.24], [1.45, 16.15, 16.31], [0.04, 18.99, 16.6], [2.86, 17.78, 17.98], [2.56, 20.13, 17.91], [0.14, 16.89, 18.89], [0.4, 4.63, 31.36], [5.01, 1.02, 31.36], [4.06, 6.13, 30.53], [1.35, 2.52, 30.53], [4.09, 3.08, 30.36], [1.32, 6.69, 30.35], [2.36, 4.6, 29.59], [3.05, 0.99, 29.59], [0.33, 2.8, 28.4], [5.08, 6.41, 28.41], [4.05, 4.31, 27.52], [1.36, 0.69, 27.5], [4.05, 1.28, 27.32], [1.36, 4.88, 27.31], [2.33, 2.76, 26.43], [3.08, 6.37, 26.44], [0.38, 0.9, 25.3], [5.03, 4.52, 25.31], [4.07, 2.37, 24.52], [1.34, 5.98, 24.45], [4.06, 6.64, 24.28], [1.35, 3.0, 24.2], [2.31, 0.88, 23.34], [3.07, 4.48, 23.42], [0.39, 6.25, 22.19], [5.06, 2.64, 22.21], [4.09, 7.8, 21.46], [1.33, 4.16, 21.31], [4.03, 4.63, 21.28], [1.32, 1.15, 21.14], [2.52, 6.24, 20.24], [3.0, 2.66, 20.15], [0.4, 19.07, 31.36], [5.01, 15.46, 31.36], [4.06, 20.57, 30.53], [1.35, 16.96, 30.53], [4.09, 17.52, 30.36], [1.32, 21.13, 30.35], [2.36, 19.04, 29.59], [3.05, 15.43, 29.59], [0.33, 17.24, 28.4], [5.08, 20.85, 28.41], [4.05, 18.75, 27.52], [1.36, 15.13, 27.5], [4.05, 15.71, 27.32], [1.36, 19.31, 27.31], [2.33, 17.2, 26.43], [3.08, 20.81, 26.44], [0.38, 15.35, 25.3], [5.01, 18.97, 25.3], [4.07, 16.81, 24.46], [1.31, 20.42, 24.43], [4.02, 21.07, 24.25], [1.35, 17.46, 24.27], [2.34, 15.31, 23.42], [3.06, 18.93, 23.34], [0.35, 20.73, 22.16], [5.02, 17.08, 22.19], [4.01, 0.58, 21.5], [1.32, 18.62, 21.46], [4.02, 19.14, 21.14], [1.38, 15.46, 21.28], [2.45, 20.73, 20.18], [2.89, 17.07, 20.24], [0.4, 11.85, 31.36], [5.01, 8.24, 31.36], [4.06, 13.35, 30.53], [1.35, 9.74, 30.53], [4.09, 10.3, 30.36], [1.32, 13.91, 30.35], [2.36, 11.82, 29.59], [3.05, 8.21, 29.59], [0.33, 10.02, 28.4], [5.08, 13.63, 28.41], [4.05, 11.53, 27.52], [1.36, 7.91, 27.5], [4.05, 8.5, 27.32], [1.36, 12.1, 27.31], [2.33, 9.98, 26.43], [3.08, 13.59, 26.44], [0.41, 8.14, 25.29], [5.03, 11.73, 25.31], [4.1, 9.6, 24.44], [1.34, 13.2, 24.51], [4.06, 13.84, 24.21], [1.39, 10.24, 24.24], [2.35, 8.1, 23.34], [3.1, 11.71, 23.34], [0.35, 13.47, 22.21], [5.06, 9.91, 22.17], [4.08, 14.99, 21.31], [1.4, 11.41, 21.49], [4.09, 11.98, 21.14], [1.39, 8.31, 21.14], [2.42, 13.49, 20.15], [2.96, 9.9, 20.18]], "largest_force_eV_per_A": 0.054}, "run_times": ["structure search with the learned potential PET-MAD and D3 (180 atoms): 553 s on 16 vCPUs (AMD EPYC).", "r²SCAN+rVV10 relaxation of a slab in our DFT code, 8 runs (84 to 180 atoms): 561 to 4,346 s each on 16 vCPUs (AMD EPYC, Intel Xeon).", "r²SCAN+rVV10 single point of a slab in our DFT code, 3 runs (180 atoms): 195 to 270 s each on 60 vCPUs (AMD EPYC, Intel Xeon).", "r²SCAN+rVV10 single point of a slab in our DFT code, 4 runs (84 to 96 atoms): 191 to 278 s each on 16 vCPUs (Intel Xeon)."]}